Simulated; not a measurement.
{"formula": "CoFeS2", "space_group": "Aem2", "property": "lattice thermal conductivity", "of": {"temperature_K": 300}, "method": {"name": "the phonons' Boltzmann equation with three-phonon, four-phonon and isotope scattering but none by spins, and wave-like tunnelling between branches, on forces from r²SCAN+rVV10", "program": "The DFT code, phono3py 4.13 and FourPhonon 1.3, with our own scripts for the force constants", "known_error": "In our test of r²SCAN+rVV10 near 300 K on 14 crystals of layers or chains, and none of molecules, it was typically a factor of 1.4 from the measured value, and mostly too high. None of those was a metal or a magnet, or held hydrogen."}, "notes": ["The crystal is taken as perfectly ordered, and any mixing of its elements on one kind of site, as in a solid solution, would usually lower the conductivity, and greatly if their masses differ widely.", "The conductivity is a mean over directions, for the perfect lattice as it is at 0 K, whether or not that survives to this temperature.", "The force constants were fitted to the forces in 86 randomly displaced supercells, with Born charges found by perturbation theory with PBEsol+U, on the crystal as relaxed in that, with a U of 3.32 eV on Co and 3.5 eV on Fe.", "Across weak bonds the value is the least sure: in three layered crystals, other random supercells moved it by 11 to 24%, and the ratio of the best direction to the worst by up to 37%.", "The forces are those of the antiferromagnetic state that was calculated, at 0 K. Heat that the spins carry is left out, and so is their scattering of phonons. That scattering would lower the lattice's part, above all where the spins are disordered. In our test at 300 K, MnF₂, MnO and MnTe, and NiO and Fe₂O₃ with a U, came out at 0.7 to 1.4 times their measured conductivities, but Cr₂O₃ at 3.4 times.", "The strongest bonds set the cubic forces' share, which says little of a loosely held atom.", "The carriers' medians are weighted by the heat that each mode carries, and that of the free path needn't be the product of the other two. These medians follow whichever modes still carry the heat, so more scattering can raise them.", "The carriers' speed along a direction is only its part that way, and the figures that name no direction are of the mean.", "Branches are counted from the lowest at each wavevector.", "The phonons' mesh has 1,190 wavevectors, and a listed mode's share of the heat is that of all its equivalent wavevectors together. The modes nearest Γ also stand for the longer waves that the mesh misses, so their shares, and those of the lowest frequencies, depend on the mesh.", "Tunnelling between branches is in the conductivity, and is left out of the shares of the heat and of the medians.", "The grains' walls are taken to scatter every phonon. The values by axis within one grain include tunnelling.", "An element's sites are numbered in the order in which the structure lists them.", "The heat capacity and the diffusivity too are the vibrations' alone.", "Wavevectors q are in the reciprocal axes of the conventional cell.", "The remaining notes are on the crystal's structure and ground state.", "r²SCAN's large moments can open a gap in a chalcogenide or pnictide of Fe, Co or Ni that is really a metal, as FeSe is, though a real gap may also be over twice as wide.", "r²SCAN+rVV10 can choose the wrong magnetic order, or give one to a crystal that really has none."], "structure": {"cell": {"a": 3.65, "b": 7.683, "c": 10.077}, "sites": [["Co", "4a", 0, 0, 0], ["Fe", "4c", 0.4898, 0.25, 0.0198], ["S", "4b", 0.5, 0, 0.1389], ["S", "4c", 0.017, 0.25, 0.3834]], "relaxed_in": "r²SCAN+rVV10", "starting_structure": "a calculated one from the Alexandria database"}, "values": {"conductivity_W_per_m_K": 8.8, "conductivity_by_axis_W_per_m_K": {"a": 12, "b": 12, "c": 2.5}, "isotopically_pure_conductivity_W_per_m_K": 8.8, "conductivity_in_100_nm_grains_W_per_m_K": 5.4, "conductivity_by_axis_within_one_100_nm_grain_W_per_m_K": {"a": 7.2, "b": 7.9, "c": 1.2}, "frequency_below_which_heat_is_carried_in_100_nm_grains_cm-1": {"50%": 65, "90%": 128}, "percent_of_heat_by_the_lowest_three_branches_in_100_nm_grains": 65, "lattice_thermal_diffusivity_mm2_per_s": 4.2, "isochoric_heat_capacity_MJ_per_m3_K": 2.09, "heat_carriers": {"median_free_path_nm": 51, "median_speed_km_per_s": 2.3, "median_lifetime_ps": 20, "percent_of_heat_capacity_that_carries_half_the_heat": 1.9}, "heat_carriers_along_the_best_direction": {"median_speed_km_per_s": 2.2, "median_lifetime_ps": 22, "percent_of_heat_capacity_that_carries_half_the_heat": 0.94}, "heat_carriers_along_the_worst_direction": {"median_speed_km_per_s": 1.3, "median_lifetime_ps": 44, "percent_of_heat_capacity_that_carries_half_the_heat": 0.22}, "frequency_below_which_heat_is_carried_cm-1": {"50%": 53, "90%": 112}, "percent_of_heat_by_frequency_cm-1": {"0 to 20": 6, "20 to 40": 25, "40 to 60": 28, "60 to 80": 19, "80 to 100": 9, "100 to 120": 5, "120 to 140": 4, "over 140": 5}, "percent_of_heat_by_branch": {"1": 21, "2": 21, "3": 34, "4": 8, "5": 8, "6": 4, "7 to 24": 4}, "modes_that_carry_the_most_heat": [{"branch": 3, "at": "q = (1/17, 0, 0)", "equivalent_wavevectors": 2, "frequency_cm-1": 26, "speed_km_per_s": 4.6, "lifetime_ps": 220, "percent_of_heat": 4.5}, {"branch": 3, "at": "q = (1/17, 0, 1/5)", "equivalent_wavevectors": 4, "frequency_cm-1": 30, "speed_km_per_s": 4.0, "lifetime_ps": 100, "percent_of_heat": 3.3}, {"branch": 3, "at": "q = (1/17, 1/7, 1/5)", "equivalent_wavevectors": 8, "frequency_cm-1": 45, "speed_km_per_s": 4.7, "lifetime_ps": 28, "percent_of_heat": 2.1}, {"branch": 3, "at": "q = (0, 1/7, 0)", "equivalent_wavevectors": 2, "frequency_cm-1": 31, "speed_km_per_s": 4.9, "lifetime_ps": 70, "percent_of_heat": 1.9}, {"branch": 3, "at": "q = (0, 1/7, 1/5)", "equivalent_wavevectors": 4, "frequency_cm-1": 36, "speed_km_per_s": 4.3, "lifetime_ps": 49, "percent_of_heat": 1.8}, {"branch": 3, "at": "q = (0, 0, 1/5)", "equivalent_wavevectors": 2, "frequency_cm-1": 18, "speed_km_per_s": 2.6, "lifetime_ps": 200, "percent_of_heat": 1.8}, {"branch": 3, "at": "q = (1/17, 1/7, 0)", "equivalent_wavevectors": 4, "frequency_cm-1": 42, "speed_km_per_s": 5.0, "lifetime_ps": 26, "percent_of_heat": 1.2}, {"branch": 3, "at": "q = (2/17, 0, 1/5)", "equivalent_wavevectors": 4, "frequency_cm-1": 52, "speed_km_per_s": 3.9, "lifetime_ps": 47, "percent_of_heat": 1.1}], "heat_capacity_weighted_anharmonic_linewidth_percent_of_frequency": 1.7, "cubic_forces_at_classical_thermal_displacements_percent_of_harmonic": 20, "four_phonon_percent_of_heat_carrying_phonons_scattering": 15, "tunnelling_percent_of_conductivity": 1}, "ground_state": {"method": "r²SCAN+rVV10", "program": "dft", "energy_above_hull_meV_per_atom": 65, "magnetic_order": "antiferromagnetic"}, "notes_on_the_results": {"notes": ["The conductivity would be 20% higher without four-phonon scattering, and 6% lower in the relaxation-time approximation.", "Our own correction for the longest sound waves, which phono3py's mesh samples poorly, gives 9% of the conductivity.", "By the fitted force constants, the lowest optical mode at Γ is 86 cm⁻¹, with 62% of its kinetic energy on Co and 34% on S (17% on S1 and 16% on S2); and the lowest mode of the waves that double the cell, at the zone-boundary point q = (0, 0, 1), is 42 cm⁻¹, moving the atoms mostly along a, with 34% of its kinetic energy on Co, 34% on S (17% on S1 and 17% on S2) and 32% on Fe. A mode can be low because its atoms are heavy, so these shares needn't show which atom is held most loosely.", "A separate calculation of its harmonic spectrum, by frozen waves, found no imaginary mode at its own wavevectors.", "The remaining notes are on the crystal's structure and ground state.", "The crystal's relaxation began in space group P-4m2 with 4 atoms in the primitive cell, and didn't keep that symmetry."]}, "run_times": {"this_property": ["Drawing of randomly displaced supercells: 2 s on 4 vCPUs (AMD EPYC).", "r²SCAN+rVV10 single point, 90 runs (spin-polarised): from 26 s (48 atoms, 2×2×2 k-mesh) to 4.0 min (80 atoms, 18 k-points) on 16 vCPUs (AMD EPYC), summing to 1.7 h.", "PBEsol+U single point, 5 runs (16 atoms, spin-polarised): from 7 s (16 k-points, light settings) to 30 s (128 k-points) on 4 vCPUs (AMD EPYC), summing to 75 s.", "PBEsol+U search for the lowest filling of the orbitals, 2 runs (16 atoms, 8 k-points, spin-polarised, light settings): 10 to 26 s each on 4 vCPUs (AMD EPYC).", "PBEsol+U relaxation, 2 runs (16 atoms, spin-polarised): 14 s (128 k-points, 2 steps) and 23 s (60 k-points, 9 steps) on 16 vCPUs (AMD EPYC).", "PBEsol+U single point with band energies, 2 runs (16 atoms, 128 k-points, spin-polarised): 20 s (bands at 29 k-points) and 35 s (bands at 103 k-points) on 16 vCPUs (AMD EPYC).", "PBEsol+U DFPT permittivity and Born charges with their ground state (16 atoms, 72 k-points, further k-points of its own for the field's response, spin-polarised): 66 s on 16 vCPUs (AMD EPYC).", "phono3py and FourPhonon, phonon Boltzmann transport with three-phonon scattering and randomly sampled four-phonon processes, after a fit of force constants to given forces (8 atoms, 1,190 three-phonon q-points): 3.4 min on 16 vCPUs (AMD EPYC).", "Together these used 30 vCPU-hours."]}}